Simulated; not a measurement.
{"formula": "As2Se3", "space_group": "R-3m", "property": "Seebeck coefficient against doping and temperature", "of": {"carriers": "holes"}, "method": {"name": "Boltzmann equation at a constant relaxation time, on r²SCAN's bands with spin–orbit coupling and without rVV10", "program": "The DFT code and BoltzTraP2 26.3.1", "known_error": "In our tests on 18 doped crystals with gaps under 1 eV in r²SCAN, it missed 76 measured coefficients by 24 μV/K in the median, and nine in ten by under 100. Our checks add no k-points between the lines that a note describes, so a value can occasionally be off by several times what they show, above all where many bands cross near an edge, as in a supercell."}, "notes": ["The undoped values hang on the gap, and the coefficient above all on the assumption that electrons and holes have the same relaxation time. At 300 K they hold only for a perfect crystal, since a real one's defects can outnumber so few carriers.", "Each mass is that of one parabolic band with as many holes and the same conductivity or Seebeck coefficient. Those are of the holes alone, and count the undoped crystal's own among them.", "The values without an axis are for grains of all orientations side by side.", "While one sign of carrier conducts, the coefficient depends on how the relaxation time changes with energy, and not on its length. The second set of values has scattering in proportion to the density of states, which in doped crystals missed measurements by more, nearly always falling short, and sometimes had the wrong sign.", "The highest power factor is sought among the dopings of 10¹⁷ to 10²¹ per cm³ that give the coefficient the carriers' own sign, and leave the Fermi level within 0.5 eV of the gap.", "Doping only moves the Fermi level in the static crystal's bands, which is crude at 10²¹ per cm³. Phonon drag and polarons are left out, and whether the crystal can be so doped or so heated isn't calculated."], "caution": "Some of these results are doubtful; see the notes after them.", "structure": {"cell": {"a": 3.772, "c": 28.113}, "sites": [["As", "6c", 0, 0, 0.3956], ["Se", "3a", 0, 0, 0], ["Se", "6c", 0, 0, 0.2193]], "relaxed_in": "r²SCAN+rVV10", "starting_structure": "a calculated one from the Open Quantum Materials Database"}, "values": {"net_doping_per_cm3": [1e+18, 1e+19, 1e+20, 1e+21], "seebeck_coefficient_microvolt_per_K": {"300 K": [559, 362, 178, 54], "600 K": [457, 456, 266, 103], "900 K": [-34, 289, 315, 141]}, "seebeck_coefficient_with_scattering_by_density_of_states_microvolt_per_K": {"300 K": [495, 299, 122, 17], "600 K": [-165, 367, 202, 55], "900 K": [-255, -112, 234, 91]}, "seebeck_coefficient_by_axis_microvolt_per_K": {"a": {"300 K": [563, 366, 183, 59], "600 K": [413, 463, 273, 111], "900 K": [-86, 256, 324, 150]}, "c": {"300 K": [551, 354, 170, 43], "600 K": [568, 442, 248, 81], "900 K": [194, 386, 294, 114]}}, "conductivity_over_relaxation_time_1e18_per_ohm_m_s": {"300 K": [0.079, 0.79, 7.5, 55], "600 K": [0.084, 0.66, 6.4, 51], "900 K": [0.66, 0.81, 5.5, 46]}, "conductivity_over_relaxation_time_by_axis_1e18_per_ohm_m_s": {"a": {"300 K": [0.078, 0.77, 7.5, 59], "600 K": [0.09, 0.68, 6.6, 56], "900 K": [0.8, 0.91, 5.9, 52]}, "c": {"300 K": [0.082, 0.82, 7.6, 47], "600 K": [0.072, 0.62, 5.9, 41], "900 K": [0.36, 0.61, 4.6, 35]}}, "undoped_seebeck_coefficient_microvolt_per_K": {"300 K": -250, "600 K": -116, "900 K": -81}, "undoped_seebeck_coefficient_with_scattering_by_density_of_states_microvolt_per_K": {"300 K": -829, "600 K": -399, "900 K": -259}, "undoped_seebeck_coefficient_by_axis_microvolt_per_K": {"a": {"300 K": -404, "600 K": -196, "900 K": -130}, "c": {"300 K": 500, "600 K": 261, "900 K": 149}}, "undoped_conductivity_over_relaxation_time_1e18_per_ohm_m_s": {"300 K": 0.00012, "600 K": 0.061, "900 K": 0.67}, "undoped_conductivity_over_relaxation_time_by_axis_1e18_per_ohm_m_s": {"a": {"300 K": 0.00015, "600 K": 0.075, "900 K": 0.83}, "c": {"300 K": 6e-05, "600 K": 0.032, "900 K": 0.35}}, "undoped_carriers_of_each_sign_per_cm3": {"300 K": 490000000000000.0, "600 K": 3.3e+17, "900 K": 4.5e+18}, "fermi_level_below_the_valence_band_top_eV": {"300 K": [-0.1, -0.04, 0.04, 0.18], "600 K": [-0.26, -0.14, -0.02, 0.16], "900 K": [-0.33, -0.26, -0.09, 0.13]}, "conductivity_mass_in_electron_masses": {"300 K": [0.36, 0.36, 0.37, 0.51], "600 K": [0.43, 0.43, 0.44, 0.56], "900 K": [0.51, 0.51, 0.52, 0.61]}, "seebeck_mass_in_electron_masses": {"300 K": [1.7, 1.7, 1.7, 1.8], "600 K": [1.8, 1.8, 1.8, 1.9], "900 K": [1.8, 1.8, 1.8, 1.9]}, "highest_power_factor_over_relaxation_time_1e10_W_per_m_K2_s": {"300 K": 25, "600 K": 60, "900 K": 93}, "doping_at_that_power_factor_per_cm3": {"300 K": 2e+20, "600 K": 4e+20, "900 K": 7e+20}, "seebeck_coefficient_at_that_power_factor_microvolt_per_K": {"300 K": 135, "600 K": 156, "900 K": 162}, "gap_of_these_bands_eV": 0.51}, "ground_state": {"method": "r²SCAN+rVV10", "program": "dft", "energy_above_hull_meV_per_atom": 36, "magnetic_order": "none"}, "notes_on_the_results": {"notes": ["The undoped crystal's own electrons and holes change the coefficient by 10 μV/K or more up to 10¹⁸ per cm³ at 600 K and up to 10¹⁹ at 900 K, and the second set's often at heavier doping and lower temperature too. Those values, of which some even have their sign reversed, hang on the gap, and on giving electrons and holes the same relaxation time. r²SCAN usually makes a gap too narrow. HSE06 gives these bands a gap of 0.74 eV.", "The bands have a gap of 0.51 eV, against a gap of 0.58 eV without spin–orbit coupling.", "Within 0.3 eV of their top, the valence bands have maxima at Γ (one valley) and at a point near k = (0, 0.17, 1.47) (6 valleys, 0.01 eV lower). Here k is in the reciprocal axes of the conventional cell. Valleys with a barrier of under 15 meV between them count as one. Where two bands cross, the interpolation can make the crossing look like a valley.", "The sums count the calculated bands' states within 1.2 eV of the band edges, with BoltzTraP2's limit on the Fermi function's argument (fd._FD_XMAX) set to 60. For the second set, our script finds the mean squared velocity at each energy in bins of 0.005 meV, on up to eight randomly shifted k-meshes.", "BoltzTraP2 interpolated the bands from 972 k-points that symmetry leaves distinct, and misses further points near the edges by about 1 meV. The crystal's lattice planes lie up to 9.4 Å apart, so each k-point near a band edge was put on a line of 12 across the zone, at right angles to those planes. As a check, the sums were repeated with lines of half as many, and with a Fourier series that is smoother from one line to the next, each time with other random shifts. That changes the given tables of Seebeck coefficients and conductivities by 1% or less, with a coefficient's size taken as at least 86 μV/K and at most 500.", "The remaining notes are on the crystal's structure and ground state.", "The crystal lies 36 meV per atom above another structure of this formula, a measured one (COD 9011471) in space group P2_1/c.", "At its size, the gap in r²SCAN+rVV10 is typically 20 to 40% too narrow, by our tests, and can be under half the real one."]}, "run_times": {"this_property": ["r²SCAN single point, 2 runs (5 atoms): 6 s (100 k-points) and 7 s (432 k-points) on 4 vCPUs (AMD EPYC).", "r²SCAN single point with band energies, 4 runs (5 atoms, 242 k-points): from 8 s (bands at 51 k-points) to 13 s (bands at 24 k-points) on 4 vCPUs, summing to 40 s.", "r²SCAN+SOC single point with band energies, 3 runs (5 atoms, 169 k-points): from 9 s (bands at 49 k-points) to 21 s (bands at 231 k-points) on 16 vCPUs (AMD EPYC), summing to 42 s.", "r²SCAN+SOC single point with band energies (5 atoms, 169 k-points, bands at 8 k-points): 12 s on 4 vCPUs (AMD EPYC).", "r²SCAN+SOC single point with band energies, 3 runs (5 atoms, 169 k-points): from 67 s (bands at 186 k-points) to 2.2 min (bands at 187 k-points) on 4 vCPUs (Intel Xeon), summing to 4.6 min.", "BoltzTraP2, band interpolation and Boltzmann transport, 3 runs (5 atoms, 6 bands): from 35 s to 64 s (both of those: 972 irreducible k-points) on 4 vCPUs, summing to 2.6 min.", "BoltzTraP2, band interpolation and search for valleys (5 atoms, 6 bands, 418 irreducible k-points): 27 s on 4 vCPUs (AMD EPYC).", "Together these used 46 vCPU-minutes."]}}